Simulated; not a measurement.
{"formula": "C12H12Br4O2", "space_group": "C2/c", "property": "effective masses", "method": {"name": "r²SCAN+rVV10 without spin–orbit coupling or phonons, as the bare bands' conductivity masses, averaged over each edge's carriers at 300 K", "program": "The DFT code and BoltzTraP2 26.3.1"}, "notes": ["A carrier's mass is the harmonic mean over directions.", "The distance to the next band is the least at one k-point, among the states within 0.1 eV of the edge.", "A density-of-states mass gives the effective density of states at 300 K, and can lie under the conductivity mass where a band isn't parabolic.", "Values are capped at 50 mₑ. A heavier mass is only rough, and the interpolation's noise can make it far too light.", "Coordinates of k are in the reciprocal axes of the conventional cell.", "The remaining notes are on the crystal's structure and ground state.", "In a crystal of molecules, the gap in r²SCAN+rVV10 was typically 35 to 45% narrower than by G₀W₀ in our tests."], "values": {"electron_mass_mₑ": 9.3, "electron_masses_by_direction_mₑ": {"at 7° from c": 3.9, "at 7° from the normal to the bc plane": 25, "along b": 40}, "electron_density_of_states_mass_mₑ": 11, "effective_density_of_conduction_states_at_300_K_per_cm3": 8.6e+20, "conduction_bottom_at": "near k = (0.44, 0, −0.56)", "distance_to_the_next_conduction_band_eV": 0.0, "hole_mass_mₑ": 8.7, "hole_masses_by_direction_mₑ": {"along c": 3.1, "normal to the bc plane": "over 50", "along b": "over 50"}, "hole_density_of_states_mass_mₑ": 7.3, "effective_density_of_valence_states_at_300_K_per_cm3": 4.9e+20, "valence_top_at": "zone-boundary point k = (1, 0, 0)", "distance_to_the_next_valence_band_eV": 0.21}, "structure": {"cell": {"a": 17.263, "b": 12.45, "c": 7.271, "beta": 115.03}, "sites": [["C", "8f", 0.0428, 0.0484, 0.268], ["C", "8f", 0.0431, 0.1474, 0.7675], ["C", "8f", 0.048, 0.3505, 0.807], ["C", "8f", 0.0842, 0.0487, 0.7845], ["C", "8f", 0.0923, 0.2493, 0.7813], ["C", "8f", 0.1783, 0.3198, 0.6299], ["H", "8f", 0.0754, 0.4218, 0.7717], ["H", "8f", 0.0762, 0.1239, 0.2838], ["H", "8f", 0.1546, 0.2433, 0.9128], ["H", "8f", 0.1675, 0.4047, 0.6507], ["H", "8f", 0.189, 0.3114, 0.4934], ["H", "8f", 0.2355, 0.2925, 0.7613], ["O", "8f", 0.1063, 0.2559, 0.6027], ["Br", "8f", 0.0769, 0.3673, 0.1011], ["Br", "8f", 0.2009, 0.0452, 0.8292]], "relaxed_in": "r²SCAN+rVV10", "starting_structure": "a measured one from the Crystallography Open Database"}, "ground_state": {"method": "r²SCAN+rVV10", "program": "dft", "energy_above_hull_meV_per_atom": 233, "magnetic_order": "none"}, "notes_on_the_results": {"notes": ["Holes, whose edge lies at the zone-boundary point k = (1, 0, 0): 3.13 mₑ along c, 63 normal to the bc plane and 98 along b, with a harmonic mean of 8.69. Their density-of-states mass, with all bands and valleys, is 7.28 mₑ. At the edge's own wavevector, the next band lies 0.45 eV lower. Among the states within 0.1 eV of the edge, that vertical distance falls to about 0.21 eV.", "The remaining notes are on the crystal's structure and ground state.", "Its volume ends 5% smaller than in the measured structure from which it began. The calculation leaves out thermal and zero-point expansion."], "on_the_method": {"known_error": "We have no test on crystals of molecules or on bands as narrow as its electrons' and holes', whose masses depend strongly on the functional, and whose real carriers often hop as small polarons."}}, "run_times": {"this_property": ["r²SCAN+rVV10 single point with band energies, 6 runs (60 atoms, 18 k-points): from 15 s (bands at 1 k-point) to 1.9 min (bands at 320 k-points) on 16 vCPUs, summing to 5.1 min.", "BoltzTraP2, band interpolation and Boltzmann transport (60 atoms, 7 bands, 337 irreducible k-points): 3 s on 4 vCPUs (AMD EPYC).", "Together these used 82 vCPU-minutes."]}}